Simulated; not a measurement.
{"formula": "Cu3MgMn4O12", "space_group": "Im-3", "property": "relaxed structure and formation energy", "method": {"name": "r²SCAN+U (U = 3 eV on Cu and 1.7 eV on Mn)", "program": "dft", "known_error": "On oxides, oxysalts and halides of mono- and divalent Cu in our tests, each left out of the fit of its elements' energies, it missed measured formation enthalpies by 0.02 eV per atom on average. Its competing phases and elements may have used any of our builds. Put on one zero, their energies agreed within 0.13 meV per atom in nine of ten, but about one magnetic run in fifty ended in another state."}, "notes": ["A learned potential took the relaxation's first steps, and DFT finished it. No distortion of lower symmetry was looked for, except any that an order of spins or orbitals brings, so the crystal may be unstable against one.", "The hull is built from a list of measured and predicted phases of these elements, in the same method. Most of those were relaxed by a learned potential and then loosely by DFT, which in a few left the potential's cell as it was.", "The energies of the metals with a U, and of O₂, F₂ and Cl₂, each have a shift that is fitted to measured formation enthalpies.", "The formation energy is relative to Cu's fitted energy, hcp Mg, Mn's fitted energy and O₂'s fitted energy.", "The relaxed crystal is itself among the listed phases, one from the Materials Project.", "In our tests on ten oxides and oxychlorides of divalent Cu, the gap in r²SCAN with a U missed measured ones by 0.4 eV on average, and was from 1.0 too narrow to 0.4 too wide.", "r²SCAN+U can choose the wrong magnetic order, or give one to a crystal that really has none.", "Where Cu is beyond divalent, the gap and the moments can be false: r²SCAN with a U gave both to LaCuO₃, whose films are paramagnetic metals (Wang et al., arXiv:2504.07369, 2025)."], "caution": "Some of these results are doubtful; see the notes after them.", "values": {"formation_energy_eV_per_atom": -1.607, "energy_above_hull_meV_per_atom": 63, "band_gap_eV": 0.55, "gap_is_direct": false, "least_direct_gap_eV": 0.98, "density_g_per_cm3": 5.66, "volume_Å3_per_atom": 9.2, "magnetic_order": "ferrimagnetic", "kind_of_order_is_decided_in_this_method": true, "net_moment_μB_per_formula_unit": 9.0, "dimensions_of_bonding": 3, "is_polar": false, "nearest_neighbours_Å": {"Mn–O": 1.89, "Cu–O": 1.94, "Mg–O": 2.5}, "neighbours": {"Cu": "8 O (4 at 1.94 and 4 at 2.71 Å) [CuO₄ square, angles 83 to 97°; 4 more O at 3.13 Å]", "Mg": "12 O at 2.50 Å [MgO₁₂ icosahedron]", "Mn": "6 O at 1.89 Å [MnO₆ octahedron]", "O": "2 Mn at 1.89 Å, 2 Cu at 1.94 and 2.71 Å and 1 Mg at 2.50 Å"}, "shortest_distances_of_other_pairs_Å": {"Cu–Mn": 3.1, "Mg–Mn": 3.1, "Cu–Cu": 3.58, "Cu–Mg": 3.58, "Mn–Mn": 3.58}, "lowest_mixture_of_other_formulas": [{"formula": "MnO2", "space_group": "P4_2/mnm", "share_of_atoms": 0.375, "formation_energy_eV_per_atom": -1.836, "structure_is_from": "the Materials Project"}, {"formula": "Mg2Mn3O8", "space_group": "R-3m", "share_of_atoms": 0.325, "formation_energy_eV_per_atom": -2.27, "structure_is_by_analogy": true}, {"formula": "CuO", "space_group": "C2/c", "share_of_atoms": 0.3, "formation_energy_eV_per_atom": -0.813, "structure_is_from": "the Materials Project"}], "energy_above_that_mixture_meV_per_atom": 63}, "structure": {"cell": {"a": 7.165}, "sites": [["Cu", "6b", 0, 0.5, 0.5], ["Mg", "2a", 0, 0, 0], ["Mn", "8c", 0.25, 0.25, 0.25], ["O", "24g", 0, 0.1799, 0.2982]], "relaxed_in": "r²SCAN+U (U = 3 eV on Cu and 1.7 eV on Mn)", "before_relaxation": {"source": "a calculated one from the Alexandria database", "space_group": "Im-3", "cell": {"a": 7.358}, "sites": [["Cu", "6b", 0, 0.5, 0.5], ["Mg", "2a", 0, 0, 0], ["Mn", "8c", 0.25, 0.25, 0.25], ["O", "24g", 0, 0.1695, 0.3065]]}}, "notes_on_the_results": {"notes": ["Through its 8 O, Cu shares edges with 4 Cu, 2 Mg and 8 Mn, and corners with 4 Mg. Through its 12 O, Mg shares faces with 8 Mn, edges with 6 Cu, and corners with 12 Cu. Through its 6 O, Mn shares faces with 2 Mg, edges with 6 Cu, and corners with 6 Mn (Mn–O–Mn 142°).", "Another structure of this formula, one from the Materials Project in space group Cm, lies 1 meV per atom below the crystal, which counts as a tie, and has nearly the same volume.", "Occupations of the d shells' natural orbitals, out of 1 for each spin, with U = 3 eV on Cu and 1.7 eV on Mn: Cu, majority 1.00 × 2, 0.99, 0.98 × 2 and minority 1.00, 0.99 × 2, 0.98, 0.38; Mn, majority 0.99 × 3, 0.48 × 2 and minority 0.31 × 2, 0.15, 0.14 × 2.", "The electrons with a U may settle in several states, and this is the lowest that a search found in this cell.", "The band gap runs from the top of the valence bands at H in the minority spin to the bottom of the conduction bands at Γ in the other. The least direct gap within one spin lies at Γ."]}, "run_times": {"relaxation_and_ground_state": ["The learned potential PET-OMat, first guess at the structure, which DFT may not use (20 atoms): 9 s on 4 vCPUs (Intel Xeon).", "r²SCAN+U single point, 16 runs (20 atoms): from 12 s (5×5×5 k-mesh, light settings) to 63 s (4×4×4 k-mesh, spin-polarised) on 4 vCPUs (Intel Xeon), summing to 8.4 min.", "r²SCAN+U single point, 8 runs (spin-polarised, light settings): from 11 s (20 atoms, 5×5×5 k-mesh) to 24 s (40 atoms, 108 k-points) on 16 vCPUs, summing to 2.4 min.", "r²SCAN+U search for the lowest filling of the orbitals, 2 runs (20 atoms, 3×3×3 k-mesh, spin-polarised, light settings): 24 to 54 s each on 4 vCPUs (Intel Xeon).", "r²SCAN+U relaxation, 2 runs (20 atoms, spin-polarised): 5 s (5×5×5 k-mesh, 5 steps) and 22 s (6×6×6 k-mesh, 6 steps) on 16 vCPUs.", "r²SCAN+U single point with band energies, 2 runs (20 atoms, 6×6×6 k-mesh, spin-polarised): 12 s (bands at 14 k-points) and 21 s (bands at 59 k-points) on 16 vCPUs (Intel Xeon).", "Together these used 94 vCPU-minutes."]}}